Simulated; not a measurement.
{"formula": "V3S4", "space_group": "P6_3/m", "property": "Bader charges", "method": {"name": "r²SCAN, with Bader's analysis of the density", "program": "our DFT code", "known_error": "In our tests on over 100 crystals, our DFT code's and VASP's mean charges of an element differed by 0.01 e in the median, and by about 0.3 e at most, in perchlorates, where our DFT code's match a calculation with all the electrons."}, "notes": ["Sites are numbered by element in the order of the structure's list, and are given only where an element's atoms differ by 0.05 e or more.", "A Bader charge is not an oxidation state: in a salt it's usually smaller, and in an alloy it also counts how the atoms share the space.", "Our own script averages the atoms' charges, and gives any maximum of the density on a bond between two like atoms of a non-metal or metalloid to those atoms.", "Electrons between the atoms, as in an electride, count as an atom's unless the density has a maximum there.", "The remaining notes are on the crystal's structure and ground state.", "A real form can lie above another if it is made at high pressure or temperature. DFT can also misrank two forms, as r²SCAN puts rutile above anatase, and hcp Co above bcc.", "r²SCAN can give a metal moments that are too large, or that the real one lacks, and can choose the wrong order.", "r²SCAN's large moments on V made several metals' volumes over 5% too large in our tests."], "caution": "The crystal's structure or ground state is in some doubt; see the notes after the results.", "values": {"mean_charges_e": {"V": 1.44, "S": -1.08}, "charges_of_unlike_sites_e": {"S1": -1.21, "S2": -1.04}, "mean_basin_volumes_Å3": {"V": 9.6, "S": 23.2}}, "structure": {"cell": {"a": 9.297, "c": 3.442}, "sites": [["V", "6h", 0.4857, 0.1306, 0.25], ["S", "2c", "1/3", "2/3", 0.25], ["S", "6h", 0.3551, 0.3091, 0.25]], "relaxed_in": "r²SCAN", "starting_structure": "a measured one from the Crystallography Open Database"}, "ground_state": {"method": "r²SCAN", "program": "our DFT code", "energy_above_hull_meV_per_atom": 47, "magnetic_order": "antiferromagnetic"}, "notes_on_the_results": {"notes": ["The basins leave out 6% of the cell, where the density is under 0.001 electrons per bohr³.", "The remaining notes are on the crystal's structure and ground state.", "Its volume ends 8% larger than in the measured structure from which it began, which is beyond the usual error.", "The crystal lies 47 meV per atom above another structure of this formula, a measured one (COD 1537894) in space group C2/m.", "A non-collinear magnetic order, of which none was calculated, is likely to be lower.", "In its magnetic order, a distortion strains the crystal by up to 0.8% and shifts atoms by up to 0.04 Å, which is averaged out in the structure that is given.", "The ground state's bands, in r²SCAN, touch or overlap only slightly, and that functional can close a real gap."]}, "run_times": {"this_property": ["Our DFT code, r²SCAN single point with Bader charges (28 atoms, 324 k-points, spin-polarised): 2.1 min on 16 vCPUs (AMD EPYC)."]}}